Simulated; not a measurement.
{"material": "monolayer GaTe on Cu(111)", "family": "contacts to monolayer semiconductors", "design": {"channel": "GaTe", "contact": "Cu", "face": null}, "system": "monolayer GaTe on Cu(111)", "channel": "GaTe", "contact": "Cu", "contact_structure": "fcc", "contact_face": "(111)", "method": "One unstrained sheet on a slab of the contact, relaxed in r²SCAN+rVV10 by our DFT code, with 0.1 eV of Gaussian smearing, from a structure that the learned potential PET-MAD had chosen and relaxed. The free sheet's HSE06 band edges, with spin–orbit shifts from r²SCAN in VASP, are placed by the electrostatic potential at the sheet's innermost atoms. The values are the cells' weighted mean.", "check_against_measurements": {"summary": "Against published spectra of 18 monolayers on clean conductors (such as those of Bruix et al.), hole barriers were 0.20 eV off (root mean square, and 0.64 at worst), and the change from one channel to another 0.13 eV off, while three monolayer transistors' electron barriers (Xing et al. and Liu et al.) were 0.16 to 0.63 eV under the calculated ones. The change from one contact to another is much less sure: in those spectra it was 0.23 eV off, no better than predicting no change (0.20), and in devices, mostly of thicker flakes that were calculated as one sheet, it was 0.34 eV off against 0.42, a gain that rests on one laboratory's series, with only 5 of 14 large calculated changes measured at half their size or more. One more measured contact gave no result, as its relaxation didn't settle. A later comparison, with one spectrum each of MoSSe, WSSe, PtTe₂, phosphorene, arsenene and PbI₂ (such as that of Sakano et al.), was worse: their hole barriers were 0.38 eV off (0.73 for phosphorene), and a change of channel 0.41 eV, against 0.73 for predicting none. Beyond those, only the dichalcogenides of Mo and W, PtSe₂, InSe and GaSe were compared. The other properties, the metallic compounds and most of the other contacts weren't.", "properties": {"electron barrier": {"bar": "missed, with an error of 0.23 eV in a change of contact in spectra, against 0.20 for predicting no change, though it met the bar in devices and, over all the spectra, for a change of channel", "least_change_taken_as_resolved": "0.45 eV"}, "hole barrier": {"bar": "missed, with an error of 0.23 eV in a change of contact in spectra, against 0.20 for predicting no change, though it met the bar in devices and, over all the spectra, for a change of channel", "least_change_taken_as_resolved": "0.45 eV"}}, "failed": {"a barrier's change between two contacts, against spectra": "an error in a change of 0.23 eV, against a bar of 0.40 and 0.20 for predicting no change, though it beat that against devices"}}, "limits": "This is an ideal, clean and static contact to an undoped sheet, unlike a metal that is evaporated straight onto one. The free sheet's edges are moved rigidly, which leaves out the contact's screening of the gap and the mixing of their states. Barriers read from transistors can be far lower. Only pure Fe, Co and Ni have spin, and no charge density wave is looked for, though a contact's free top layer can relax into one. The sheet can shift one thin slab's work function by up to about 0.3 eV.", "caution": "Some of these results are doubtful; see the notes after them.", "definitions": "The electron barrier is the sheet's conduction edge less the Fermi level, and the hole barrier the Fermi level less its valence edge. The spacing is between the two facing planes of atoms. The work of separation parts the two without letting either relax.", "free_sheet": {"structure": "GaSe type", "lattice_A": [4.064, 4.064], "ionisation_energy_eV": 5.626, "electron_affinity_eV": 3.504}, "values": {"electron_barrier_eV": 0.506, "hole_barrier_eV": 1.616, "work_function_of_slab_underside_eV": 5.039, "vacuum_level_change_on_adding_sheet_eV": -1.007, "rigid_work_of_separation_J_per_m2": 0.805, "spacing_between_outer_planes_A": 2.518}, "cells": [{"contact_thickness": "5 planes", "contact_strains": [-0.0204, -0.0204], "area_A2": 100.12, "weight": 0.5, "values": {"electron_barrier_eV": 0.497, "hole_barrier_eV": 1.626, "work_function_of_slab_underside_eV": 5.036, "vacuum_level_change_on_adding_sheet_eV": -1.01, "rigid_work_of_separation_J_per_m2": 0.795, "spacing_between_outer_planes_A": 2.511}, "largest_force_eV_per_A": 0.032, "structure_from_learned_potential": {"cell_A": [[-2.032, 10.558, 0.0], [-8.128, -7.039, 0.0], [0.0, 0.0, 29.935]], "symbols": ["Ga", "Ga", "Te", "Te", "Ga", "Ga", "Te", "Te", "Ga", "Ga", "Te", "Te", "Ga", "Ga", "Te", "Te", "Ga", "Ga", "Te", "Te", "Ga", "Ga", "Te", "Te", "Ga", "Ga", "Te", "Te", "Cu", "Cu", "Cu", "Cu", "Cu", "Cu", "Cu", "Cu", "Cu", "Cu", "Cu", "Cu", "Cu", "Cu", "Cu", "Cu", "Cu", "Cu", "Cu", "Cu", "Cu", "Cu", "Cu", "Cu", "Cu", "Cu", "Cu", "Cu", "Cu", "Cu", "Cu", "Cu", "Cu", "Cu", "Cu", "Cu", "Cu", "Cu", "Cu", "Cu", "Cu", "Cu", "Cu", "Cu", "Cu", "Cu", "Cu", "Cu", "Cu", "Cu", "Cu", "Cu", "Cu", "Cu", "Cu", "Cu", "Cu", "Cu", "Cu", "Cu", "Cu", "Cu", "Cu", "Cu", "Cu", "Cu", "Cu", "Cu", "Cu", "Cu", "Cu", "Cu", "Cu", "Cu", "Cu", "Cu", "Cu", "Cu", "Cu", "Cu", "Cu", "Cu", "Cu", "Cu", "Cu", "Cu", "Cu", "Cu", "Cu", "Cu", "Cu", "Cu", "Cu", "Cu", "Cu"], "positions_A": [[-9.598, 1.293, 21.646], [-9.606, 1.283, 19.193], [-9.598, 3.643, 22.922], [-9.586, 3.645, 17.941], [-11.634, 4.821, 21.663], [-11.637, 4.797, 19.225], [-11.634, 7.175, 22.919], [-11.628, 7.155, 17.958], [-7.561, 4.819, 21.662], [-7.542, 4.812, 19.222], [-7.558, 7.171, 22.921], [-7.566, 7.166, 17.945], [-9.594, 8.35, 21.664], [-9.601, 8.352, 19.227], [-9.597, 10.693, 22.932], [-9.598, 10.673, 17.871], [-3.513, 4.832, 21.648], [-3.514, 4.829, 19.197], [-3.501, 7.171, 22.931], [-3.5, 7.161, 17.826], [-5.522, 8.348, 21.646], [-5.516, 8.336, 19.193], [-5.536, 10.686, 22.932], [-5.523, 10.685, 17.872], [-7.564, 11.865, 21.654], [-7.568, 11.856, 19.201], [-7.562, 14.208, 22.935], [-7.566, 14.205, 17.861], [-7.594, -4.625, 15.271], [-5.241, -3.885, 15.34], [-7.053, -2.221, 15.266], [-8.871, -0.549, 15.305], [-4.704, -1.476, 15.28], [-6.526, 0.189, 15.32], [-8.341, 1.856, 15.28], [-2.355, -0.731, 15.309], [-4.168, 0.929, 15.317], [-5.989, 2.603, 15.315], [-7.814, 4.262, 15.271], [-0.001, 0.007, 15.338], [-1.819, 1.679, 15.265], [-3.638, 3.341, 15.282], [-5.456, 5.002, 15.308], [-1.283, 4.081, 15.344], [-3.097, 5.753, 15.295], [-4.916, 7.41, 15.298], [-2.572, 8.155, 15.296], [-0.428, 1.358, 13.229], [-6.203, -4.94, 13.229], [-8.021, -3.272, 13.229], [-1.711, 5.434, 13.229], [-5.668, -2.532, 13.229], [-7.486, -0.864, 13.229], [-9.304, 0.803, 13.229], [-3.315, -1.791, 13.229], [-5.133, -0.124, 13.229], [-6.951, 1.544, 13.229], [-8.769, 3.211, 13.229], [-2.994, 9.508, 13.229], [-2.78, 0.617, 13.229], [-4.599, 2.284, 13.229], [-6.417, 3.952, 13.229], [-2.246, 3.025, 13.229], [-4.064, 4.692, 13.229], [-5.882, 6.36, 13.229], [-3.529, 7.1, 13.229], [-1.39, 0.309, 11.156], [-7.165, -5.989, 11.156], [-0.856, 2.717, 11.156], [-2.674, 4.384, 11.156], [-6.63, -3.581, 11.156], [-8.448, -1.914, 11.156], [-2.139, 6.792, 11.156], [-4.278, -2.84, 11.156], [-6.096, -1.173, 11.156], [-7.914, 0.494, 11.156], [-9.732, 2.161, 11.156], [-3.957, 8.459, 11.156], [-3.743, -0.432, 11.156], [-5.561, 1.235, 11.156], [-7.379, 2.902, 11.156], [-3.208, 1.976, 11.156], [-5.026, 3.643, 11.156], [-6.844, 5.31, 11.156], [-4.492, 6.051, 11.156], [-2.353, -0.741, 9.076], [0.0, 0.0, 9.076], [-1.818, 1.667, 9.076], [-3.636, 3.334, 9.076], [-7.593, -4.631, 9.076], [-1.283, 4.075, 9.076], [-3.101, 5.742, 9.076], [-5.24, -3.89, 9.076], [-7.058, -2.223, 9.076], [-8.876, -0.556, 9.076], [-2.567, 8.15, 9.076], [-4.919, 7.409, 9.076], [-4.706, -1.482, 9.076], [-6.524, 0.185, 9.076], [-8.342, 1.852, 9.076], [-4.171, 0.926, 9.076], [-5.989, 2.593, 9.076], [-7.807, 4.26, 9.076], [-5.454, 5.001, 9.076], [-3.315, -1.791, 7.0], [-2.994, 9.508, 7.0], [-2.78, 0.617, 7.0], [-4.599, 2.284, 7.0], [-0.428, 1.358, 7.0], [-2.246, 3.025, 7.0], [-4.064, 4.692, 7.0], [-6.203, -4.94, 7.0], [-8.021, -3.272, 7.0], [-1.711, 5.434, 7.0], [-3.529, 7.1, 7.0], [-5.882, 6.36, 7.0], [-5.668, -2.532, 7.0], [-7.486, -0.864, 7.0], [-9.304, 0.803, 7.0], [-5.133, -0.124, 7.0], [-6.951, 1.544, 7.0], [-8.769, 3.211, 7.0], [-6.417, 3.952, 7.0]]}, "structure_after_dft": {"cell_A": [[-2.032, 10.558, 0.0], [-8.128, -7.039, 0.0], [0.0, 0.0, 29.935]], "symbols": ["Ga", "Ga", "Te", "Te", "Ga", "Ga", "Te", "Te", "Ga", "Ga", "Te", "Te", "Ga", "Ga", "Te", "Te", "Ga", "Ga", "Te", "Te", "Ga", "Ga", "Te", "Te", "Ga", "Ga", "Te", "Te", "Cu", "Cu", "Cu", "Cu", "Cu", "Cu", "Cu", "Cu", "Cu", "Cu", "Cu", "Cu", "Cu", "Cu", "Cu", "Cu", "Cu", "Cu", "Cu", "Cu", "Cu", "Cu", "Cu", "Cu", "Cu", "Cu", "Cu", "Cu", "Cu", "Cu", "Cu", "Cu", "Cu", "Cu", "Cu", "Cu", "Cu", "Cu", "Cu", "Cu", "Cu", "Cu", "Cu", "Cu", "Cu", "Cu", "Cu", "Cu", "Cu", "Cu", "Cu", "Cu", "Cu", "Cu", "Cu", "Cu", "Cu", "Cu", "Cu", "Cu", "Cu", "Cu", "Cu", "Cu", "Cu", "Cu", "Cu", "Cu", "Cu", "Cu", "Cu", "Cu", "Cu", "Cu", "Cu", "Cu", "Cu", "Cu", "Cu", "Cu", "Cu", "Cu", "Cu", "Cu", "Cu", "Cu", "Cu", "Cu", "Cu", "Cu", "Cu", "Cu", "Cu", "Cu", "Cu"], "positions_A": [[-9.6, 1.289, 21.598], [-9.608, 1.278, 19.144], [-9.598, 3.641, 22.861], [-9.592, 3.651, 17.88], [-11.637, 4.819, 21.615], [-11.642, 4.805, 19.176], [-11.633, 7.173, 22.86], [-11.624, 7.165, 17.897], [-7.558, 4.814, 21.612], [-7.537, 4.813, 19.17], [-7.556, 7.168, 22.861], [-7.567, 7.172, 17.88], [-9.591, 8.351, 21.616], [-9.595, 8.367, 19.177], [-9.596, 10.694, 22.877], [-9.603, 10.68, 17.79], [-3.512, 4.831, 21.599], [-3.52, 4.842, 19.145], [-3.501, 7.168, 22.878], [-3.501, 7.166, 17.746], [-5.52, 8.344, 21.596], [-5.504, 8.345, 19.142], [-5.538, 10.683, 22.874], [-5.521, 10.691, 17.798], [-7.565, 11.863, 21.6], [-7.568, 11.864, 19.142], [-7.56, 14.204, 22.878], [-7.566, 14.216, 17.78], [-7.593, -4.633, 15.283], [-5.24, -3.892, 15.344], [-7.055, -2.228, 15.293], [-8.875, -0.558, 15.315], [-4.706, -1.482, 15.297], [-6.522, 0.181, 15.324], [-8.338, 1.849, 15.299], [-2.352, -0.743, 15.319], [-4.169, 0.925, 15.328], [-5.991, 2.592, 15.323], [-7.811, 4.256, 15.295], [-0.001, -0.002, 15.344], [-1.819, 1.669, 15.291], [-3.639, 3.33, 15.299], [-5.455, 5.0, 15.322], [-1.284, 4.072, 15.348], [-3.096, 5.741, 15.309], [-4.921, 7.402, 15.314], [-2.567, 8.152, 15.314], [-0.428, 1.358, 13.246], [-6.203, -4.94, 13.246], [-8.021, -3.272, 13.246], [-1.711, 5.434, 13.246], [-5.668, -2.532, 13.246], [-7.486, -0.864, 13.246], [-9.304, 0.803, 13.246], [-3.315, -1.791, 13.246], [-5.133, -0.124, 13.246], [-6.951, 1.544, 13.246], [-8.769, 3.211, 13.246], [-2.994, 9.508, 13.246], [-2.78, 0.617, 13.246], [-4.599, 2.284, 13.246], [-6.417, 3.952, 13.246], [-2.246, 3.025, 13.246], [-4.064, 4.692, 13.246], [-5.882, 6.36, 13.246], [-3.529, 7.1, 13.246], [-1.39, 0.309, 11.171], [-7.165, -5.989, 11.171], [-0.856, 2.717, 11.171], [-2.674, 4.384, 11.171], [-6.63, -3.581, 11.171], [-8.448, -1.914, 11.171], [-2.139, 6.792, 11.171], [-4.278, -2.84, 11.171], [-6.096, -1.173, 11.171], [-7.914, 0.494, 11.171], [-9.732, 2.161, 11.171], [-3.957, 8.459, 11.171], [-3.743, -0.432, 11.171], [-5.561, 1.235, 11.171], [-7.379, 2.902, 11.171], [-3.208, 1.976, 11.171], [-5.026, 3.643, 11.171], [-6.844, 5.31, 11.171], [-4.492, 6.051, 11.171], [-2.353, -0.741, 9.094], [0.0, 0.0, 9.094], [-1.818, 1.667, 9.094], [-3.636, 3.334, 9.094], [-7.593, -4.631, 9.094], [-1.283, 4.075, 9.094], [-3.101, 5.742, 9.094], [-5.24, -3.89, 9.094], [-7.058, -2.223, 9.094], [-8.876, -0.556, 9.094], [-2.567, 8.15, 9.094], [-4.919, 7.409, 9.094], [-4.706, -1.482, 9.094], [-6.524, 0.185, 9.094], [-8.342, 1.852, 9.094], [-4.171, 0.926, 9.094], [-5.989, 2.593, 9.094], [-7.807, 4.26, 9.094], [-5.454, 5.001, 9.094], [-3.315, -1.791, 7.021], [-2.994, 9.508, 7.021], [-2.78, 0.617, 7.021], [-4.599, 2.284, 7.021], [-0.428, 1.358, 7.021], [-2.246, 3.025, 7.021], [-4.064, 4.692, 7.021], [-6.203, -4.94, 7.021], [-8.021, -3.272, 7.021], [-1.711, 5.434, 7.021], [-3.529, 7.1, 7.021], [-5.882, 6.36, 7.021], [-5.668, -2.532, 7.021], [-7.486, -0.864, 7.021], [-9.304, 0.803, 7.021], [-5.133, -0.124, 7.021], [-6.951, 1.544, 7.021], [-8.769, 3.211, 7.021], [-6.417, 3.952, 7.021]]}}, {"contact_thickness": "6 planes", "contact_strains": [-0.0204, -0.0204], "area_A2": 100.12, "weight": 0.5, "values": {"electron_barrier_eV": 0.516, "hole_barrier_eV": 1.606, "work_function_of_slab_underside_eV": 5.041, "vacuum_level_change_on_adding_sheet_eV": -1.005, "rigid_work_of_separation_J_per_m2": 0.814, "spacing_between_outer_planes_A": 2.526}, "largest_force_eV_per_A": 0.008, "structure_from_learned_potential": {"cell_A": [[-2.032, 10.558, 0.0], [-8.128, -7.039, 0.0], [0.0, 0.0, 32.03]], "symbols": ["Ga", "Ga", "Te", "Te", "Ga", "Ga", "Te", "Te", "Ga", "Ga", "Te", "Te", "Ga", "Ga", "Te", "Te", "Ga", "Ga", "Te", "Te", "Ga", "Ga", "Te", "Te", "Ga", "Ga", "Te", "Te", "Cu", "Cu", "Cu", "Cu", "Cu", "Cu", "Cu", "Cu", "Cu", "Cu", "Cu", "Cu", "Cu", "Cu", "Cu", "Cu", "Cu", "Cu", "Cu", "Cu", "Cu", "Cu", "Cu", "Cu", "Cu", "Cu", "Cu", "Cu", "Cu", "Cu", "Cu", "Cu", "Cu", "Cu", "Cu", "Cu", "Cu", "Cu", "Cu", "Cu", "Cu", "Cu", "Cu", "Cu", "Cu", "Cu", "Cu", "Cu", "Cu", "Cu", "Cu", "Cu", "Cu", "Cu", "Cu", "Cu", "Cu", "Cu", "Cu", "Cu", "Cu", "Cu", "Cu", "Cu", "Cu", "Cu", "Cu", "Cu", "Cu", "Cu", "Cu", "Cu", "Cu", "Cu", "Cu", "Cu", "Cu", "Cu", "Cu", "Cu", "Cu", "Cu", "Cu", "Cu", "Cu", "Cu", "Cu", "Cu", "Cu", "Cu", "Cu", "Cu", "Cu", "Cu", "Cu", "Cu", "Cu", "Cu", "Cu", "Cu", "Cu", "Cu", "Cu", "Cu", "Cu", "Cu", "Cu", "Cu", "Cu", "Cu", "Cu", "Cu", "Cu", "Cu"], "positions_A": [[-9.604, 1.289, 23.737], [-9.612, 1.279, 21.285], [-9.603, 3.639, 25.014], [-9.59, 3.642, 20.036], [-11.64, 4.819, 23.759], [-11.642, 4.793, 21.32], [-11.64, 7.174, 25.01], [-11.632, 7.152, 20.054], [-7.564, 4.816, 23.758], [-7.546, 4.808, 21.317], [-7.56, 7.17, 25.012], [-7.572, 7.163, 20.04], [-9.598, 8.35, 23.76], [-9.606, 8.35, 21.322], [-9.601, 10.694, 25.026], [-9.603, 10.669, 19.963], [-3.52, 4.833, 23.74], [-3.519, 4.827, 21.289], [-3.506, 7.17, 25.027], [-3.504, 7.157, 19.914], [-5.524, 8.347, 23.736], [-5.519, 8.333, 21.284], [-5.543, 10.684, 25.026], [-5.527, 10.682, 19.964], [-7.569, 11.864, 23.744], [-7.573, 11.853, 21.293], [-7.565, 14.205, 25.03], [-7.571, 14.202, 19.953], [-7.595, -4.624, 17.363], [-5.242, -3.884, 17.435], [-7.054, -2.22, 17.359], [-8.872, -0.549, 17.398], [-4.705, -1.476, 17.372], [-6.528, 0.189, 17.412], [-8.342, 1.856, 17.372], [-2.356, -0.731, 17.4], [-4.169, 0.929, 17.409], [-5.99, 2.604, 17.407], [-7.815, 4.263, 17.363], [-0.002, 0.008, 17.433], [-1.82, 1.679, 17.358], [-3.639, 3.341, 17.374], [-5.458, 5.003, 17.4], [-1.284, 4.081, 17.44], [-3.098, 5.753, 17.387], [-4.917, 7.41, 17.389], [-2.573, 8.156, 17.387], [-0.428, 1.358, 15.321], [-6.203, -4.94, 15.321], [-8.021, -3.272, 15.321], [-1.711, 5.434, 15.321], [-5.668, -2.532, 15.321], [-7.486, -0.864, 15.321], [-9.304, 0.803, 15.321], [-3.315, -1.791, 15.321], [-5.133, -0.124, 15.321], [-6.951, 1.544, 15.321], [-8.769, 3.211, 15.321], [-2.994, 9.508, 15.321], [-2.78, 0.617, 15.321], [-4.599, 2.284, 15.321], [-6.417, 3.952, 15.321], [-2.246, 3.025, 15.321], [-4.064, 4.692, 15.321], [-5.882, 6.36, 15.321], [-3.529, 7.1, 15.321], [-1.39, 0.309, 13.244], [-7.165, -5.989, 13.244], [-0.856, 2.717, 13.244], [-2.674, 4.384, 13.244], [-6.63, -3.581, 13.244], [-8.448, -1.914, 13.244], [-2.139, 6.792, 13.244], [-4.278, -2.84, 13.244], [-6.096, -1.173, 13.244], [-7.914, 0.494, 13.244], [-9.732, 2.161, 13.244], [-3.957, 8.459, 13.244], [-3.743, -0.432, 13.244], [-5.561, 1.235, 13.244], [-7.379, 2.902, 13.244], [-3.208, 1.976, 13.244], [-5.026, 3.643, 13.244], [-6.844, 5.31, 13.244], [-4.492, 6.051, 13.244], [-2.353, -0.741, 11.159], [0.0, 0.0, 11.159], [-1.818, 1.667, 11.159], [-3.636, 3.334, 11.159], [-7.593, -4.631, 11.159], [-1.283, 4.075, 11.159], [-3.101, 5.742, 11.159], [-5.24, -3.89, 11.159], [-7.058, -2.223, 11.159], [-8.876, -0.556, 11.159], [-2.567, 8.15, 11.159], [-4.919, 7.409, 11.159], [-4.706, -1.482, 11.159], [-6.524, 0.185, 11.159], [-8.342, 1.852, 11.159], [-4.171, 0.926, 11.159], [-5.989, 2.593, 11.159], [-7.807, 4.26, 11.159], [-5.454, 5.001, 11.159], [-3.315, -1.791, 9.076], [-2.994, 9.508, 9.076], [-2.78, 0.617, 9.076], [-4.599, 2.284, 9.076], [-0.428, 1.358, 9.076], [-2.246, 3.025, 9.076], [-4.064, 4.692, 9.076], [-6.203, -4.94, 9.076], [-8.021, -3.272, 9.076], [-1.711, 5.434, 9.076], [-3.529, 7.1, 9.076], [-5.882, 6.36, 9.076], [-5.668, -2.532, 9.076], [-7.486, -0.864, 9.076], [-9.304, 0.803, 9.076], [-5.133, -0.124, 9.076], [-6.951, 1.544, 9.076], [-8.769, 3.211, 9.076], [-6.417, 3.952, 9.076], [-4.278, -2.84, 7.0], [-3.957, 8.459, 7.0], [-3.743, -0.432, 7.0], [-5.561, 1.235, 7.0], [-1.39, 0.309, 7.0], [-3.208, 1.976, 7.0], [-5.026, 3.643, 7.0], [-7.165, -5.989, 7.0], [-0.856, 2.717, 7.0], [-2.674, 4.384, 7.0], [-4.492, 6.051, 7.0], [-6.844, 5.31, 7.0], [-6.63, -3.581, 7.0], [-8.448, -1.914, 7.0], [-2.139, 6.792, 7.0], [-6.096, -1.173, 7.0], [-7.914, 0.494, 7.0], [-9.732, 2.161, 7.0], [-7.379, 2.902, 7.0]]}, "structure_after_dft": {"cell_A": [[-2.032, 10.558, 0.0], [-8.128, -7.039, 0.0], [0.0, 0.0, 32.03]], "symbols": ["Ga", "Ga", "Te", "Te", "Ga", "Ga", "Te", "Te", "Ga", "Ga", "Te", "Te", "Ga", "Ga", "Te", "Te", "Ga", "Ga", "Te", "Te", "Ga", "Ga", "Te", "Te", "Ga", "Ga", "Te", "Te", "Cu", "Cu", "Cu", "Cu", "Cu", "Cu", "Cu", "Cu", "Cu", "Cu", "Cu", "Cu", "Cu", "Cu", "Cu", "Cu", "Cu", "Cu", "Cu", "Cu", "Cu", "Cu", "Cu", "Cu", "Cu", "Cu", "Cu", "Cu", "Cu", "Cu", "Cu", "Cu", "Cu", "Cu", "Cu", "Cu", "Cu", "Cu", "Cu", "Cu", "Cu", "Cu", "Cu", "Cu", "Cu", "Cu", "Cu", "Cu", "Cu", "Cu", "Cu", "Cu", "Cu", "Cu", "Cu", "Cu", "Cu", "Cu", "Cu", "Cu", "Cu", "Cu", "Cu", "Cu", "Cu", "Cu", "Cu", "Cu", "Cu", "Cu", "Cu", "Cu", "Cu", "Cu", "Cu", "Cu", "Cu", "Cu", "Cu", "Cu", "Cu", "Cu", "Cu", "Cu", "Cu", "Cu", "Cu", "Cu", "Cu", "Cu", "Cu", "Cu", "Cu", "Cu", "Cu", "Cu", "Cu", "Cu", "Cu", "Cu", "Cu", "Cu", "Cu", "Cu", "Cu", "Cu", "Cu", "Cu", "Cu", "Cu", "Cu", "Cu", "Cu", "Cu"], "positions_A": [[-9.603, 1.287, 23.701], [-9.611, 1.274, 21.247], [-9.603, 3.64, 24.963], [-9.599, 3.648, 19.98], [-11.642, 4.817, 23.718], [-11.648, 4.804, 21.277], [-11.636, 7.171, 24.961], [-11.628, 7.166, 19.996], [-7.563, 4.81, 23.715], [-7.543, 4.809, 21.272], [-7.561, 7.164, 24.963], [-7.571, 7.167, 19.978], [-9.594, 8.348, 23.719], [-9.598, 8.367, 21.278], [-9.6, 10.691, 24.979], [-9.605, 10.678, 19.892], [-3.515, 4.828, 23.701], [-3.528, 4.839, 21.248], [-3.505, 7.166, 24.978], [-3.506, 7.163, 19.849], [-5.525, 8.341, 23.699], [-5.508, 8.343, 21.246], [-5.542, 10.681, 24.977], [-5.525, 10.686, 19.895], [-7.569, 11.859, 23.704], [-7.569, 11.86, 21.246], [-7.564, 14.201, 24.978], [-7.572, 14.211, 19.882], [-7.593, -4.63, 17.366], [-5.241, -3.888, 17.432], [-7.056, -2.225, 17.374], [-8.874, -0.556, 17.402], [-4.706, -1.479, 17.38], [-6.522, 0.184, 17.413], [-8.338, 1.852, 17.382], [-2.353, -0.739, 17.404], [-4.17, 0.928, 17.413], [-5.99, 2.595, 17.411], [-7.81, 4.26, 17.377], [0.001, 0.002, 17.432], [-1.817, 1.671, 17.372], [-3.637, 3.334, 17.38], [-5.454, 5.003, 17.406], [-1.283, 4.074, 17.436], [-3.095, 5.744, 17.397], [-4.921, 7.406, 17.399], [-2.568, 8.156, 17.401], [-0.428, 1.358, 15.331], [-6.203, -4.94, 15.331], [-8.021, -3.272, 15.331], [-1.711, 5.434, 15.331], [-5.668, -2.532, 15.331], [-7.486, -0.864, 15.331], [-9.304, 0.803, 15.331], [-3.315, -1.791, 15.331], [-5.133, -0.124, 15.331], [-6.951, 1.544, 15.331], [-8.769, 3.211, 15.331], [-2.994, 9.508, 15.331], [-2.78, 0.617, 15.331], [-4.599, 2.284, 15.331], [-6.417, 3.952, 15.331], [-2.246, 3.025, 15.331], [-4.064, 4.692, 15.331], [-5.882, 6.36, 15.331], [-3.529, 7.1, 15.331], [-1.39, 0.309, 13.253], [-7.165, -5.989, 13.253], [-0.856, 2.717, 13.253], [-2.674, 4.384, 13.253], [-6.63, -3.581, 13.253], [-8.448, -1.914, 13.253], [-2.139, 6.792, 13.253], [-4.278, -2.84, 13.253], [-6.096, -1.173, 13.253], [-7.914, 0.494, 13.253], [-9.732, 2.161, 13.253], [-3.957, 8.459, 13.253], [-3.743, -0.432, 13.253], [-5.561, 1.235, 13.253], [-7.379, 2.902, 13.253], [-3.208, 1.976, 13.253], [-5.026, 3.643, 13.253], [-6.844, 5.31, 13.253], [-4.492, 6.051, 13.253], [-2.353, -0.741, 11.17], [0.0, 0.0, 11.17], [-1.818, 1.667, 11.17], [-3.636, 3.334, 11.17], [-7.593, -4.631, 11.17], [-1.283, 4.075, 11.17], [-3.101, 5.742, 11.17], [-5.24, -3.89, 11.17], [-7.058, -2.223, 11.17], [-8.876, -0.556, 11.17], [-2.567, 8.15, 11.17], [-4.919, 7.409, 11.17], [-4.706, -1.482, 11.17], [-6.524, 0.185, 11.17], [-8.342, 1.852, 11.17], [-4.171, 0.926, 11.17], [-5.989, 2.593, 11.17], [-7.807, 4.26, 11.17], [-5.454, 5.001, 11.17], [-3.315, -1.791, 9.092], [-2.994, 9.508, 9.092], [-2.78, 0.617, 9.092], [-4.599, 2.284, 9.092], [-0.428, 1.358, 9.092], [-2.246, 3.025, 9.092], [-4.064, 4.692, 9.092], [-6.203, -4.94, 9.092], [-8.021, -3.272, 9.092], [-1.711, 5.434, 9.092], [-3.529, 7.1, 9.092], [-5.882, 6.36, 9.092], [-5.668, -2.532, 9.092], [-7.486, -0.864, 9.092], [-9.304, 0.803, 9.092], [-5.133, -0.124, 9.092], [-6.951, 1.544, 9.092], [-8.769, 3.211, 9.092], [-6.417, 3.952, 9.092], [-4.278, -2.84, 7.021], [-3.957, 8.459, 7.021], [-3.743, -0.432, 7.021], [-5.561, 1.235, 7.021], [-1.39, 0.309, 7.021], [-3.208, 1.976, 7.021], [-5.026, 3.643, 7.021], [-7.165, -5.989, 7.021], [-0.856, 2.717, 7.021], [-2.674, 4.384, 7.021], [-4.492, 6.051, 7.021], [-6.844, 5.31, 7.021], [-6.63, -3.581, 7.021], [-8.448, -1.914, 7.021], [-2.139, 6.792, 7.021], [-6.096, -1.173, 7.021], [-7.914, 0.494, 7.021], [-9.732, 2.161, 7.021], [-7.379, 2.902, 7.021]]}}], "notes_on_the_results": {"notes": ["some of the sheet's atoms lie about a bond's length from the contact's, so mixed states may lie in its gap"]}, "run_times": ["starting structure from the learned potential PET-MAD, 2 runs (123 to 142 atoms): 49 to 68 s each on 16 vCPUs (AMD EPYC).", "r²SCAN+rVV10 relaxation in our DFT code, 2 runs (123 to 142 atoms): 765 to 773 s each on 60 vCPUs (AMD EPYC).", "r²SCAN+rVV10 single point in our DFT code, 2 runs (123 to 142 atoms): 381 to 539 s each on 60 vCPUs (AMD EPYC).", "r²SCAN+rVV10 single points on the whole and its two parts in our DFT code, 2 runs (123 to 142 atoms): 282 to 311 s each on 60 vCPUs (Intel Xeon)."]}